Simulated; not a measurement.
{"formula": "SrCdSi", "space_group": "P6_3/mmc", "property": "orbital make-up of the electronic states", "method": {"name": "r²SCAN, with Löwdin's projections of the states", "program": "our DFT code", "known_error": "In our tests on 61 crystals, our DFT code and VASP agreed within 0.05 eV on a centre and 1 point on a share nine times in ten, but another choice of orbitals often changes a share by 10 to 60% of itself, and typically moves a centre by 0.1 eV, or by 0.3 for an early metal's d and 0.7 for a metal's p."}, "notes": ["Our DFT code projects the states on free atoms' orbitals, made orthogonal by Löwdin's method, and our own script averages over energy, so counts and shares are approximate.", "A shell's centre is the mean energy of the middle 80% of its filled states, over all its element's atoms, and its marks are the means around their 10% and 90% points. Its count includes its share of the bonds, so a formally empty shell has one too.", "In our tests against measurement (in arXiv:1505.05245 and arXiv:2007.11150), r²SCAN put the d states of Zn and Cd 1.6 to 3.2 eV too high.", "Energies are from the Fermi level, and states are counted down to −17 eV. A shell may have gaps between its marks, so its centre is a mean and needn't be a level. Weight in a distant band can pull a mark far out, and the centre too.", "Densities of states are of both spins, and are converged to about 5%, except beside narrow peaks and in dips. Those at the Fermi level are averaged over about 0.1 eV, so beside a steep edge they take in its tail.", "The rest of the states lies in shells that aren't named, such as most elements' outer s, or in no orbital, as between the atoms. Most metals' empty p shells aren't projected on, so their neighbours' counts and shares take in part of that weight.", "The empty d shell of Sr is projected on for the shares, and not for the counts.", "The d shell of Sr is wide enough to take in part of the neighbours' states, so its weight at the Fermi level can be too high."], "caution": "The crystal's structure or ground state is in some doubt; see the notes after the results.", "structure": {"cell": {"a": 4.548, "c": 8.889}, "sites": [["Sr", "2a", 0, 0, 0], ["Cd", "2c", "1/3", "2/3", 0.25], ["Si", "2d", "1/3", "2/3", 0.75]], "relaxed_in": "r²SCAN", "starting_structure": "a calculated one, made by putting other elements into a structure from the Materials Project or the Crystallography Open Database and relaxing it with the learned potential PET-OMat"}, "values": {"filled_shells": {"Cd 4d": {"electrons_per_atom": 9.9, "centre_eV": -9.69, "lower_mark_eV": -10.0, "upper_mark_eV": -9.4}, "Si 3p": {"electrons_per_atom": 4.2, "centre_eV": -2.21, "lower_mark_eV": -4.8, "upper_mark_eV": -1.0}}, "states_at_the_fermi_level_per_eV_per_atom": 0.07, "mean_states_per_eV_per_atom_in_ranges_from_the_fermi_level": {"−1.5 to 0 eV": 0.38, "−0.3 to 0 eV": 0.029, "0 to 0.3 eV": 0.41, "0 to 1.5 eV": 0.42}, "shares_at_the_fermi_level_percent": {"Sr 4d": 60, "Si 3p": 14, "Cd 4d": 1, "the rest": 25}, "states_at_the_fermi_level_per_eV_per_atom_of_its_element": {"Sr 4d": 0.13, "Cd 4d": 0.001, "Si 3p": 0.029}}, "ground_state": {"method": "r²SCAN", "program": "our DFT code", "energy_above_hull_meV_per_atom": 0, "magnetic_order": "none"}, "notes_on_the_results": {"notes": ["Within 1.5 eV of the Fermi level the density of states, per eV and atom and averaged over about 0.1 eV, is highest (1.06) at −1.15 eV. It stays above half of that from −2.12 to −0.98 eV, which reaches beyond those 1.5 eV. Within 1.5 eV of the Fermi level it is lowest (0.026) at −0.15 eV.", "The remaining notes are on the crystal's structure and ground state.", "The ground state's bands, in r²SCAN, touch or overlap only slightly, and that functional can close a real gap."]}, "run_times": {"this_property": ["Our DFT code, r²SCAN single point with density of states, 2 runs (6 atoms, 324 k-points, 2,312-point k-mesh for the density of states): 35 to 37 s each on 4 vCPUs (Intel Xeon).", "Of these, the runs added for the analysis of the shells (methods run: r²SCAN) used 2.3 vCPU-minutes.", "Of these, the runs added for the analysis of the Fermi level (methods run: r²SCAN) used 2.5 vCPU-minutes.", "A calculation may also rest on runs that weren't added for it."]}}